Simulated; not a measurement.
{"material": "AlN with Mg on 4.17% of the cation sites and V on 2.08% of the cation sites, stress-free", "series": ["AlN with 2 Mg on cation sites and 1 X on cation sites, in a cell of 48 formula units, stress-free: the element X changes", "AlN with 2 X on cation sites and 1 V on cation sites, in a cell of 48 formula units, stress-free: the element X changes", "AlN with 2n Mg on cation sites and n V on cation sites, in a cell of 48 formula units, stress-free: the number n changes"], "method": "Plane-wave PAW DFT in our DFT code, with static nuclei, in a neutral periodic cell of 48 formula units, Al45Mg2VN48. Structures were searched with the learned potential PET-MAD, which also proposed the steps, and relaxed on r²SCAN+rVV10's forces at the k-point (¼, ¼, ¼). Values in r²SCAN, PBEsol and LDA are each relaxed again in that functional, on its own lattice, and HSE06's are single points on the r²SCAN+rVV10 structures. Energies, gaps and charges are taken on four k-points that include Γ, after a search for lower electronic states, which also tries spin in the main method, and in the others if the gap is narrow. A gap is between the last filled and the first empty level there, a defect's included. The smooth cutoff is centred at 570 eV, or 510 eV in HSE06. The cell's size and c/a are free, and it keeps its hexagonal shape. The cations are in one fixed quasi-random arrangement. Coordinations are Hoppe's effective ones, with their weighted bond lengths. The dopants' and vacancies' sites aren't searched again in the reversed state, so it can differ in energy. Uniform reversal is a climbing elastic band on which the columns of atoms along c are held in step. The atoms are otherwise free. A barrier is its top over the starting state. That top wasn't tested for a second unstable direction, so a lower way may lie beside it. The polarisation is half the charge that a reversal moves along c, by Berry phases. Those phases, and the images' and the reversed state's energies, are at (¼, ¼, ¼). The steepest slope is the field along c at which the band's own path would run downhill throughout. Nothing is relaxed in a field, so it only estimates the intrinsic coercive field. Real films switch by nuclei and moving walls, at lower fields. The free path holds no atoms, and its barrier depends on the cell's size. It was searched with PET-MAD, on which its way between the saddles rests. The other methods have only the saddle that is highest in the main one.", "known_errors": ["The checks against measurements give mean differences, for r²SCAN+rVV10 unless another method is named. Our marks were set beforehand. A value's is in brackets, and changes between compositions or stresses have to be within 50% of their size, with 80% going the right way.", "The polarisation, against the remanent one of AlScN, AlBN, AlYN, AlGdN, GaScN and ZnMgO films: 7% off on 15 values (mark 10%); the changes are 37% off; 6 of 6 go the right way. This met our marks.", "The steepest slope of a uniform reversal's energy against its polarisation, in stress-free cells, against alloy films' coercive fields: 4.0 times as large on 9 values (mark 50%). This missed our marks. In clamped AlScN it's 6 times. Films switch by nuclei and moving walls.", "That slope's relative changes, against those of coercive fields: the changes are 39% off; 12 of 14 go the right way. This met our marks.", "Barriers have no measured values. Other dopants weren't checked, nor the effects of vacancies.", "VASP's r²SCAN+rVV10 differs by 1% on 6 barriers (of 228 meV per formula unit on average).", "In undoped crystals, on 24 barriers (of 409 meV per formula unit on average), the differences from the RPA are 3% for r²SCAN+rVV10, 4% for r²SCAN, 8% for PBEsol, 4% for LDA and 2% for HSE06.", "The free path is searched twice, the second time harder, and the lower sound one is kept. ", "Our DFT code warns that the Berry phases' mesh is coarse, but 2×2×4 k-points changed 7 polarisations by 0.2% at most.", "Another quasi-random arrangement of the dopants changed 12 uniform barriers by 4% on average, and 19 meV per formula unit at most."], "starting_state": {"r²SCAN+rVV10": {"a_A": 3.117, "c_A": 4.98, "c_over_a": 1.598, "mean_u": 0.3823, "least_and_most_buckling_of_a_column_A": [0.51, 0.62], "volume_per_cation_site_A3": 20.95, "by_element": {"Al": {"coordination": 4.0, "bond_A": 1.889, "bader_charge_e": 2.5}, "Mg": {"coordination": 4.0, "bond_A": 2.032, "bader_charge_e": 1.69}, "V": {"coordination": 4.0, "bond_A": 1.824, "bader_charge_e": 2.02}, "N": {"coordination": 3.9, "bond_A": 1.891, "bader_charge_e": -2.46}}}, "gap_eV": {"r²SCAN+rVV10": 1.82, "HSE06": 2.82}}, "uniform_reversal": {"by the layered hexagonal structure": {"motion": "Each buckled layer flattens, and buckles the other way.", "barrier_meV_per_formula_unit": {"r²SCAN+rVV10": 194.8, "r²SCAN": 203.4, "PBEsol": 164.6, "LDA": 162.7, "HSE06": 194.3}, "polarisation_uC_per_cm2": {"r²SCAN+rVV10": 133.5, "r²SCAN": 133.3, "PBEsol": 132.3, "LDA": 134.4}, "steepest_slope_as_a_field_there_and_back_MV_per_cm": {"r²SCAN+rVV10": [28.2, 28.1], "r²SCAN": [28.9, 28.8], "PBEsol": [24.4, 24.3], "LDA": [24.7, 24.6]}, "reversed_state's_energy_meV_per_formula_unit": {"r²SCAN+rVV10": 0.8, "r²SCAN": 0.8, "PBEsol": 0.8, "LDA": 0.8}, "r²SCAN+rVV10": {"anions'_mean_travel_against_the_cations_A": 1.172, "effective_charge_of_an_anion_over_that_travel_e": -2.98, "images": {"charge_switched_uC_per_cm2": [0.0, 8.5, 20.1, 37.3, 61.8, 93.6, 135.2, 173.5, 205.0, 229.4, 247.0, 258.4, 266.9], "energy_meV_per_formula_unit": [0.0, 17.2, 58.9, 117.9, 173.0, 194.7, 185.1, 194.8, 173.6, 119.0, 59.1, 18.0, 0.8], "largest_force_left_eV_per_A": 0.07}}, "top": {"r²SCAN+rVV10": {"a_A": 3.268, "c_A": 4.282, "c_over_a": 1.31, "mean_u": 0.533, "least_and_most_buckling_of_a_column_A": [-0.15, -0.12], "volume_per_cation_site_A3": 19.8, "by_element": {"Al": {"coordination": 4.3, "bond_A": 1.923, "bader_charge_e": 2.52}, "Mg": {"coordination": 4.5, "bond_A": 2.045, "bader_charge_e": 1.7}, "V": {"coordination": 4.1, "bond_A": 1.861, "bader_charge_e": 2.03}, "N": {"coordination": 4.2, "bond_A": 1.925, "bader_charge_e": -2.48}}}, "gap_eV": {"r²SCAN+rVV10": 0.8, "HSE06": 1.69}}}}, "lowest_free_path_found": {"search": "PET-MAD relaxed 10 paths, towards 1 reversed state. The one that was kept, by its r²SCAN+rVV10 top, began as the route by the layered hexagonal structure, taken by single columns. It has 21 high summits in PET-MAD, of which r²SCAN+rVV10 refined 1.", "barrier_meV_per_formula_unit": {"r²SCAN+rVV10": 87.9, "r²SCAN": 84.4, "PBEsol": 85.6, "LDA": 89.1, "HSE06": 84.8}, "r²SCAN+rVV10": {"barrier_eV_per_cell": 4.22, "barrier_over_the_lowest_uniform_one": 0.45, "columns_at_the_top": {"under a fifth of the way": 10, "on their way": 1, "over four fifths of the way": 13}}, "top": {"r²SCAN+rVV10": {"a_A": 3.126, "c_A": 5.048, "c_over_a": 1.615, "mean_u": 0.5143, "least_and_most_buckling_of_a_column_A": [-0.65, 0.65], "volume_per_cation_site_A3": 21.36, "by_element": {"Al": {"coordination": 3.9, "bond_A": 1.884, "bader_charge_e": 2.5}, "Mg": {"coordination": 3.9, "bond_A": 2.029, "bader_charge_e": 1.7}, "V": {"coordination": 4.0, "bond_A": 1.821, "bader_charge_e": 2.02}, "N": {"coordination": 3.9, "bond_A": 1.886, "bader_charge_e": -2.46}}}, "gap_eV": {"r²SCAN+rVV10": 1.62, "HSE06": 2.58}}}, "changes": {"from": "AlN, stress-free", "the barrier to uniform reversal by the layered hexagonal structure, in meV per formula unit": {"r²SCAN+rVV10": -31.4, "r²SCAN": -31.4, "PBEsol": -29.9, "LDA": -31.4, "HSE06": -29.3, "methods_agree_on_the_sign": "yes"}, "the barrier on the lowest free path found, in meV per formula unit": {"r²SCAN+rVV10": -7.1, "r²SCAN": -7.0, "PBEsol": -6.9, "LDA": -6.9, "HSE06": -7.2, "methods_agree_on_the_sign": "yes"}, "the polarisation that reverses by the layered hexagonal structure, in μC/cm²": {"r²SCAN+rVV10": -1.5, "r²SCAN": -1.4, "PBEsol": -1.5, "LDA": -1.6, "methods_agree_on_the_sign": "yes"}}, "r²SCAN+rVV10_structure_at_the_top_by_the_layered_hexagonal_structure": {"cell_A": [[9.805, 0.0, 0.0], [0.0, 11.321, 0.0], [0.0, 0.0, 8.564]], "fractional_positions": {"Al": "0.0008 0.0001 0.9641; 0.1682 0.2496 0.9635; 0.0000 0.1676 0.2105; 0.1670 0.4161 0.2114; 0.9997 0.0009 0.4606; 0.1660 0.2517 0.4611; 0.0006 0.1673 0.7141; 0.1650 0.4164 0.7130; 0.9991 0.4992 0.9639; 0.1668 0.7515 0.9646; 0.0016 0.6645 0.2118; 0.1669 0.9175 0.2152; 0.0001 0.4993 0.4605; 0.1643 0.7503 0.4600; 0.0021 0.6650 0.7124; 0.1656 0.9169 0.7087; 0.3331 0.0001 0.9654; 0.4993 0.2489 0.9589; 0.3339 0.1667 0.2175; 0.4962 0.4154 0.2151; 0.5008 0.2510 0.4653; 0.3330 0.1651 0.7064; 0.3334 0.5007 0.9576; 0.4988 0.7509 0.9543; 0.3307 0.6637 0.2147; 0.5001 0.9190 0.2175; 0.3326 0.4992 0.4663; 0.5011 0.7491 0.4717; 0.3296 0.6674 0.7095; 0.5000 0.9188 0.7058; 0.6662 0.9987 0.9646; 0.8324 0.2498 0.9627; 0.6660 0.1673 0.2112; 0.8354 0.4153 0.2151; 0.6684 0.0000 0.4598; 0.8332 0.2481 0.4619; 0.6665 0.1646 0.7133; 0.8363 0.4159 0.7092; 0.6667 0.4987 0.9483; 0.8351 0.7512 0.9548; 0.8334 0.9195 0.2132; 0.6670 0.4996 0.4769; 0.8354 0.7514 0.4711; 0.6691 0.6686 0.7079; 0.8344 0.9194 0.7109", "Mg": "0.3321 0.0001 0.4612; 0.4979 0.4151 0.7109", "V": "0.6672 0.6655 0.2167", "N": "0.9990 0.0012 0.2271; 0.1648 0.2508 0.2275; 0.9997 0.1669 0.4795; 0.1642 0.4177 0.4786; 0.9989 0.0009 0.7308; 0.1664 0.2502 0.7304; 0.9992 0.1673 0.9783; 0.1663 0.4175 0.9791; 0.9998 0.4999 0.2276; 0.1655 0.7488 0.2271; 0.9986 0.6653 0.4774; 0.1553 0.9113 0.4779; 0.9987 0.4997 0.7302; 0.1654 0.7500 0.7307; 0.9980 0.6670 0.9802; 0.1648 0.9160 0.9806; 0.3335 0.9988 0.2202; 0.5020 0.2498 0.2292; 0.3324 0.1769 0.4759; 0.5025 0.4191 0.4678; 0.3331 0.9979 0.7355; 0.5005 0.2398 0.7290; 0.3332 0.1676 0.9827; 0.5023 0.4188 0.9867; 0.3309 0.4999 0.2310; 0.5056 0.7445 0.2309; 0.3334 0.6686 0.4749; 0.5107 0.9107 0.4748; 0.3231 0.5059 0.7272; 0.5010 0.7487 0.7259; 0.3354 0.6683 0.9827; 0.5017 0.9131 0.9834; 0.6678 0.0006 0.2271; 0.8330 0.2501 0.2290; 0.6681 0.1653 0.4787; 0.8331 0.4162 0.4741; 0.6680 0.9979 0.7307; 0.8331 0.2511 0.7289; 0.6677 0.1655 0.9790; 0.8306 0.4174 0.9837; 0.6681 0.5074 0.2325; 0.8298 0.7476 0.2312; 0.6691 0.6671 0.4760; 0.8341 0.9165 0.4758; 0.6776 0.5065 0.7250; 0.8343 0.7514 0.7259; 0.6677 0.6672 0.9833; 0.8338 0.9144 0.9819"}}, "run_times": ["one route's r²SCAN+rVV10 relaxations and elastic bands in our DFT code, with starts and steps from PET-MAD (96 atoms): 583 s on 8 vCPUs (Intel Xeon).", "a search for paths with PET-MAD, and its r²SCAN+rVV10 saddles in our DFT code, 2 runs (96 atoms): 2,241 to 3,310 s each on 16 vCPUs (AMD EPYC, Intel Xeon).", "r²SCAN+rVV10 single points in our DFT code, with a search for lower electronic states and Bader charges (96 atoms): 793 s on 8 vCPUs (Intel Xeon).", "the phases, bands and saddle relaxed again in r²SCAN, in our DFT code, with steps from PET-MAD (96 atoms): 500 s on 8 vCPUs (Intel Xeon).", "r²SCAN single points in our DFT code, with a search for lower electronic states (96 atoms): 321 s on 8 vCPUs (AMD EPYC).", "the phases, bands and saddle relaxed again in PBEsol, in our DFT code, with steps from PET-MAD (96 atoms): 362 s on 8 vCPUs (Intel Xeon).", "PBEsol single points in our DFT code, with a search for lower electronic states (96 atoms): 260 s on 8 vCPUs (Intel Xeon).", "the phases, bands and saddle relaxed again in LDA, in our DFT code, with steps from PET-MAD (96 atoms): 426 s on 8 vCPUs (Intel Xeon).", "LDA single points in our DFT code, with a search for lower electronic states (96 atoms): 194 s on 8 vCPUs (AMD EPYC).", "HSE06 single points in our DFT code, with a search for lower electronic states (96 atoms): 4,832 s on 16 vCPUs (Intel Xeon).", "r²SCAN+rVV10 single points in our DFT code, with a search for lower electronic states and Berry phases (96 atoms): 881 s on 8 vCPUs (Intel Xeon).", "r²SCAN single points in our DFT code, with a search for lower electronic states and Berry phases (96 atoms): 413 s on 8 vCPUs (Intel Xeon).", "PBEsol single points in our DFT code, with a search for lower electronic states and Berry phases (96 atoms): 141 s on 8 vCPUs (AMD EPYC).", "LDA single points in our DFT code, with a search for lower electronic states and Berry phases (96 atoms): 49 s on 8 vCPUs (AMD EPYC)."]}